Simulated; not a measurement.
{"film": "hydrogenated amorphous silicon carbonitride (SiCN:H) with 39% H", "gas": "H₂O", "bond": "Si–N", "reaction": "Si–N + H₂O → Si–OH + H–N", "method": "Plane-wave PAW DFT in VASP 6.6.1, at Γ, in fixed periodic cells with one molecule and no spin. The learned potential PET-MAD, with D3(BJ), proposed paths from each bond's roomiest sides, chose the bonds that DFT repeats, and chose the optimiser's steps. r²SCAN+rVV10 converged every minimum and saddle on its own forces at 400 eV, and relaxed down both sides of each saddle. Vibrations, and the energies that an outcome or a doubt quotes, are also at those settings. The other energies are single points at those structures, at 600 eV and with harder PAW datasets for most non-metals, in r²SCAN+rVV10, r²SCAN, rev-vdW-DF2 and PBE0-D3(BJ), of which the last three may prefer other structures. The top and the products were also tried as a triplet and with opposed spins, in r²SCAN+rVV10.", "cells": "The film is modelled by 5 periodic cells, with no surface, which were chosen from 12 for a low energy and a wide gap. Each was built from chosen groups, with no dangling bond, by Wooten, Winer and Weaire's bond switching on our own rough springs, at a chosen 1.9 g/cm³, so its chemistry is assumed, and a deposited film has more defects. The learned potential PET-MAD-S 1.6 then relaxed each, with or without a brief anneal, and kept whichever of 50 or more local disturbances lowered it, and r²SCAN+rVV10 relaxed it to zero stress. This record uses 3 of them, with their atoms relaxed again in VASP.", "atoms_in_a_cell": {"Si": 36, "N": 22, "C": 28, "H": 54}, "check_against_measurements": "These reactions missed our check against the literature, which is thin, and covers only H₂O and H₂ at Si–O, Ge–O, Si–Si and Si–N. With zero-point energies, r²SCAN+rVV10's lowest energies of reaction were 0.5 to 1.6 eV under four measured enthalpies, in silica, a sodium silicate and amorphous silicon, with one sign right. That mean error of 1.1 eV, or 530% of their size, misses both our first mark of 35% and the looser 0.3 eV that replaced it. Looking afterwards, we found each measured value between our lowest and typical ones, so these quickly made cells' most strained bonds are probably weaker than those that such measurements see. Only two of three measured orders were right, as H₂ came out harder to free from silicon than from its nitride. Two barriers met their mark of 25% on average, which says little: H₂'s release from silicon was 36% too high, and SiO₂'s typical barrier for H₂O matched a value that a model only extrapolates from the growth of cracks.", "known_errors": "In 14 such reactions of small molecules, all four functionals put the top too low against CCSD(T), by 0.16 to 0.23 eV on average (12 to 18%). So their agreement doesn't bound the error, and a rate may be 10³ to 10⁴ times too high at 25 °C, though tunnelling would raise the true one. Their energies of reaction were 0.03 to 0.05 eV off (4 to 8%). At 26 bonds in films, none of them a sulphide or selenide, our second DFT code agreed in r²SCAN+rVV10 to about 0.01 eV (1 to 2%). So did a 2×2×2 mesh, but for In₂O₃ and silicon's Si–Si, where it was 0.05 to 0.08 eV higher (3 to 13%). The search can miss the molecule's lowest pose near a bond, which leaves a barrier too low. The rest is by the learned potential. In a cell twice as wide, tops moved by 0.05 eV on average (3%) and products by 0.08 eV (13%), mostly down. The choice of random bonds leaves a typical value unsure by about 0.2 eV (11% of a top, and 27% of an energy of reaction), and a lowest value depends on these cells' few most strained bonds. In eight cases of silicon's compounds with no metal, a search with twice the effort moved no lowest or median top or energy of reaction by over 0.07 eV (7% of their mean size).", "definitions": "The molecule H–Y splits across one of the film's bonds M–X, to give M–Y and X–H. Here M is Si, X is N, and Y is the molecule's O. Energies over the free gas include the strain of making room in a cell of fixed volume, which a surface would spare, and which can outweigh the bonds' own energies in a dense film or for a large molecule. The molecule reacts alone, inside the film. A second molecule, a surface, a charge or a radical can lower the barrier greatly. Other reactions, as where H goes to an atom that isn't bonded to M, weren't searched, and may be easier or end lower. These products too may lie lower once they have moved further apart. The top is the path's highest saddle, and the barrier counts from the lowest minimum found before it, which is usually the intact molecule near the bond or bound to M. Its way through the film to that minimum isn't included, and may be the slower step. The potential also proposed other forms of the molecule and of the products near the path's two ends, and the ways between those and the path weren't followed. The energy of reaction is that of the products' lowest form found. Where the film relaxed lower once the gas was taken away, energies count from that. Rates are for one bond, by harmonic transition-state theory, with no tunnelling or back reaction. Only the molecule, M, X and X's own H vibrate, none more softly than 60 cm⁻¹. A prefactor goes with the barrier as given, and so holds the zero-point term. The rate at 1 bar is the rate once there times the chance that a molecule is there, in equilibrium with an ideal gas, and free energies have each gas at 1 bar. The film needn't last at these temperatures.", "search": "The cells have 174 such bonds. The potential searched 24 at random, and 24 more whose tops or products were their cell's lowest in a quicker look at the rest. At the random ones it found a saddle at 22 and other bonds reacting too or instead at 2. Those counts aren't DFT's. At each bond with a barrier the potential then tried eight more poses of the intact molecule, and any in which the film had moved far or settled was passed over. DFT relaxed the lowest if it looked likely to add at least 0.08 eV and a tenth to the barrier, beyond any lasting change of the film at the path's start. ", "summary_eV": {"the lowest top over the free gas": {"r²SCAN+rVV10": 0.35, "r²SCAN": 0.53, "rev-vdW-DF2": 0.42, "PBE0-D3(BJ)": 0.41}, "the barrier at the bond with the lowest top": {"r²SCAN+rVV10": 0.79, "r²SCAN": 0.82, "rev-vdW-DF2": 0.83, "PBE0-D3(BJ)": 0.82}, "the lowest energy of reaction": {"r²SCAN+rVV10": -1.74, "r²SCAN": -1.59, "rev-vdW-DF2": -1.43, "PBE0-D3(BJ)": -1.64}, "a typical top over the free gas": {"r²SCAN+rVV10": 1.57, "r²SCAN": 1.78, "rev-vdW-DF2": 1.57, "PBE0-D3(BJ)": 1.65, "note": "It's over 3 bonds. M and X stay bonded at 1 of them."}, "a typical barrier": {"r²SCAN+rVV10": 2.01, "r²SCAN": 2.05, "rev-vdW-DF2": 1.95, "PBE0-D3(BJ)": 2.04, "note": "It's over 3 bonds. M and X stay bonded at 1 of them."}, "a typical energy of reaction": {"r²SCAN+rVV10": 0.56, "r²SCAN": 0.75, "rev-vdW-DF2": 0.62, "PBE0-D3(BJ)": 0.66, "note": "It's over 3 bonds. M and X stay bonded at 1 of them."}}, "methods_agree_on": {"the sign of the lowest energy of reaction": true, "the sign of a typical energy of reaction": true, "the order of the bonds' tops": false, "the order of their energies of reaction": true}, "bonds": [{"cell": 1, "atoms_M_and_X": [16, 51], "chosen_for": "a low top", "outcome": "The path has one saddle. The barrier counts from another minimum of the molecule's, which lies 0.03 eV under the path's start. The products' lowest form is 0.19 eV under the path's own end. M and X are still bonded at the path's end, so any barrier to their parting isn't included.", "over_the_free_gas_and_the_bare_film_eV": {"before the top": {"r²SCAN+rVV10": -0.44, "r²SCAN": -0.29, "rev-vdW-DF2": -0.41, "PBE0-D3(BJ)": -0.41}, "top": {"r²SCAN+rVV10": 0.35, "r²SCAN": 0.53, "rev-vdW-DF2": 0.42, "PBE0-D3(BJ)": 0.41}, "products": {"r²SCAN+rVV10": -1.05, "r²SCAN": -0.87, "rev-vdW-DF2": -0.86, "PBE0-D3(BJ)": -1.0}}, "barrier_eV": {"r²SCAN+rVV10": 0.79, "r²SCAN": 0.82, "rev-vdW-DF2": 0.83, "PBE0-D3(BJ)": 0.82}, "r²SCAN+rVV10": {"zero-point_energies_to_add_eV": {"before the top": 0.08, "top": 0.01, "products": 0.15}, "top's_imaginary_wavenumber_with_the_rest_of_the_film_held_per_cm": 993, "bare_film": {"M's_neighbours_Å": "N 1.77, N 1.80, C 1.89, C 1.92", "X's_neighbours_Å": "H 1.02, Si 1.77, Si 1.78", "angles_at_X_from_M_degrees": [116, 118], "distances_Å": {"M–X": 1.77}, "Bader_charges": {"M": 2.87, "X": -1.93}, "gap_at_Γ_eV": {"r²SCAN+rVV10": 3.94, "PBE0-D3(BJ)": 5.49}}, "before the top": {"distances_Å": {"M–X": 1.78, "M–Y": 4.12, "Y–H": 0.97, "X–H": 3.3}, "Bader_charges": {"M": 2.87, "X": -1.91, "Y": -1.25, "H": 0.58}, "Y's_neighbours_Å": "H 0.97, H 0.98", "gap_at_Γ_eV": {"r²SCAN+rVV10": 4.02, "PBE0-D3(BJ)": 5.59}}, "top": {"distances_Å": {"M–X": 1.92, "M–Y": 1.97, "Y–H": 1.18, "X–H": 1.33}, "Bader_charges": {"M": 2.91, "X": -1.82, "Y": -1.35, "H": 0.58}, "gap_at_Γ_eV": {"r²SCAN+rVV10": 3.98, "PBE0-D3(BJ)": 5.54}}, "products": {"distances_Å": {"M–X": 3.08, "M–Y": 1.64, "Y–H": 2.54, "X–H": 1.02}, "Bader_charges": {"M": 2.96, "X": -1.65, "Y": -1.47, "H": 0.45}, "Y's_neighbours_Å": "H 0.98, Si 1.64", "gap_at_Γ_eV": {"r²SCAN+rVV10": 4.06, "PBE0-D3(BJ)": 5.6}}, "atoms_about_M_at_the_top_Å": "Si(M) 0.00 0.00 0.00; N 0.97 0.81 1.29; N(X) -0.88 -1.16 1.26; C 0.78 0.40 -1.72; C -1.74 0.79 -0.48; O(Y) 0.93 -1.74 0.01; H(H) 0.26 -1.78 0.98; H 0.03 1.06 -2.16; H -2.31 -0.12 -0.69; H -1.48 -1.82 0.75; H 1.88 -1.73 0.18; Si 0.08 1.93 2.28; Si -1.81 -0.54 2.63; H 2.80 -1.09 1.60; H -3.22 -1.88 0.61; C -2.47 -2.10 3.53", "rates": {"25 °C": {"log10_prefactor_per_s": 12.5, "log10_rate_once_there_per_s": -0.9, "log10_rate_at_1_bar_per_s": -1.2, "its_range_over_the_methods": [-4.1, -1.2], "free_energy_of_reaction_eV": -0.46}, "400 °C": {"log10_prefactor_per_s": 11.6, "log10_rate_once_there_per_s": 5.7, "log10_rate_at_1_bar_per_s": 2.2, "its_range_over_the_methods": [0.8, 2.2], "free_energy_of_reaction_eV": 0.16}, "900 °C": {"log10_prefactor_per_s": 11.3, "log10_rate_once_there_per_s": 7.9, "log10_rate_at_1_bar_per_s": 3.4, "its_range_over_the_methods": [2.6, 3.4], "free_energy_of_reaction_eV": 0.95}}}}, {"cell": 1, "atoms_M_and_X": [17, 49], "chosen_for": "being typical", "outcome": "The path has one saddle. M and X stay bonded in the products.", "over_the_free_gas_and_the_bare_film_eV": {"before the top": {"r²SCAN+rVV10": -0.39, "r²SCAN": -0.22, "rev-vdW-DF2": -0.33, "PBE0-D3(BJ)": -0.34}, "top": {"r²SCAN+rVV10": 1.42, "r²SCAN": 1.64, "rev-vdW-DF2": 1.46, "PBE0-D3(BJ)": 1.47}, "products": {"r²SCAN+rVV10": 0.92, "r²SCAN": 1.14, "rev-vdW-DF2": 0.93, "PBE0-D3(BJ)": 0.99}}, "barrier_eV": {"r²SCAN+rVV10": 1.82, "r²SCAN": 1.86, "rev-vdW-DF2": 1.79, "PBE0-D3(BJ)": 1.81}, "r²SCAN+rVV10": {"zero-point_energies_to_add_eV": {"before the top": 0.06, "top": 0.01, "products": 0.16}, "top's_imaginary_wavenumber_with_the_rest_of_the_film_held_per_cm": 1099, "bare_film": {"M's_neighbours_Å": "N 1.72, N 1.74, N 1.74, N 1.75", "X's_neighbours_Å": "Si 1.72, Si 1.76, Si 1.76", "angles_at_X_from_M_degrees": [120, 127], "distances_Å": {"M–X": 1.72}, "Bader_charges": {"M": 3.09, "X": -2.32}, "gap_at_Γ_eV": {"r²SCAN+rVV10": 3.94, "PBE0-D3(BJ)": 5.49}}, "before the top": {"distances_Å": {"M–X": 1.72, "M–Y": 4.72, "Y–H": 0.97, "X–H": 4.0}, "Bader_charges": {"M": 3.09, "X": -2.32, "Y": -1.23, "H": 0.62}, "Y's_neighbours_Å": "H 0.97, H 0.97", "gap_at_Γ_eV": {"r²SCAN+rVV10": 3.99, "PBE0-D3(BJ)": 5.55}}, "top": {"distances_Å": {"M–X": 1.79, "M–Y": 2.52, "Y–H": 1.29, "X–H": 1.29}, "Bader_charges": {"M": 3.08, "X": -2.2, "Y": -1.39, "H": 0.54}, "other_bonds_changed": {"made": {"Si–O(Y)": 1}}, "gap_at_Γ_eV": {"r²SCAN+rVV10": 3.9, "PBE0-D3(BJ)": 5.46}}, "products": {"distances_Å": {"M–X": 1.85, "M–Y": 1.96, "Y–H": 1.98, "X–H": 1.03}, "Bader_charges": {"M": 3.09, "X": -2.03, "Y": -1.5, "H": 0.45}, "Y's_neighbours_Å": "H 0.98, Si 1.88, Si 1.96", "other_bonds_changed": {"made": {"Si–O(Y)": 1}}, "gap_at_Γ_eV": {"r²SCAN+rVV10": 3.93, "PBE0-D3(BJ)": 5.49}}, "atoms_about_M_at_the_top_Å": "Si(M) 0.00 0.00 0.00; N 1.07 0.10 1.32; N -1.04 -1.35 -0.22; N -0.84 1.54 0.11; N(X) 1.10 0.01 -1.41; H(H) -0.01 0.23 -2.02; H -1.66 0.96 -1.53; O(Y) -1.29 0.30 -2.15; Si -0.90 -2.53 1.10; Si 0.21 2.93 -0.10; Si 0.60 -0.55 2.85; Si 2.18 1.46 1.41; Si 2.26 1.38 -1.59; Si -1.87 -1.51 -2.00; Si 2.00 -1.49 -2.04; N 1.30 2.81 -1.52; N -3.57 1.18 -0.47; H -0.70 -0.54 -3.79; H -0.40 1.12 -4.00; N 1.63 -1.38 -3.70; C -1.27 -1.46 -3.82; C 3.80 -1.21 -1.60; N -3.59 -1.14 -2.22; C 3.04 1.10 -3.25; H -2.75 1.30 -3.55; C 0.35 1.08 -4.80", "rates": {"25 °C": {"log10_prefactor_per_s": 11.9, "log10_rate_once_there_per_s": -18.8, "log10_rate_at_1_bar_per_s": -19.5, "its_range_over_the_methods": [-23.0, -19.5], "free_energy_of_reaction_eV": 1.55}, "400 °C": {"log10_prefactor_per_s": 11.0, "log10_rate_once_there_per_s": -2.6, "log10_rate_at_1_bar_per_s": -6.2, "its_range_over_the_methods": [-7.9, -6.2], "free_energy_of_reaction_eV": 2.23}, "900 °C": {"log10_prefactor_per_s": 10.6, "log10_rate_once_there_per_s": 2.8, "log10_rate_at_1_bar_per_s": -1.6, "its_range_over_the_methods": [-2.5, -1.6], "free_energy_of_reaction_eV": 3.1}}}}, {"cell": 1, "atoms_M_and_X": [29, 41], "chosen_for": "a low top", "outcome": "The path has 2 saddles.", "over_the_free_gas_and_the_bare_film_eV": {"before the top": {"r²SCAN+rVV10": -0.39, "r²SCAN": -0.22, "rev-vdW-DF2": -0.34, "PBE0-D3(BJ)": -0.34}, "top": {"r²SCAN+rVV10": 0.49, "r²SCAN": 0.68, "rev-vdW-DF2": 0.5, "PBE0-D3(BJ)": 0.58}, "products": {"r²SCAN+rVV10": -0.22, "r²SCAN": -0.06, "rev-vdW-DF2": -0.04, "PBE0-D3(BJ)": -0.25}}, "barrier_eV": {"r²SCAN+rVV10": 0.88, "r²SCAN": 0.9, "rev-vdW-DF2": 0.84, "PBE0-D3(BJ)": 0.92}, "r²SCAN+rVV10": {"zero-point_energies_to_add_eV": {"before the top": 0.05, "top": -0.02, "products": 0.11}, "top's_imaginary_wavenumber_with_the_rest_of_the_film_held_per_cm": 959, "each_step's_start,_saddle_and_end_over_the_path's_start,_at_the_search's_settings,_eV": [[0.0, 0.83, 0.41], [0.41, 0.57, 0.16]], "bare_film": {"M's_neighbours_Å": "H 1.47, N 1.73, N 1.75, N 1.77", "X's_neighbours_Å": "Si 1.74, Si 1.75, Si 1.77", "angles_at_X_from_M_degrees": [113, 122], "distances_Å": {"M–X": 1.75}, "Bader_charges": {"M": 2.98, "X": -2.31}, "gap_at_Γ_eV": {"r²SCAN+rVV10": 3.94, "PBE0-D3(BJ)": 5.49}}, "before the top": {"distances_Å": {"M–X": 1.75, "M–Y": 3.35, "Y–H": 0.97, "X–H": 3.07}, "Bader_charges": {"M": 2.97, "X": -2.31, "Y": -1.23, "H": 0.58}, "Y's_neighbours_Å": "H 0.97, H 0.97", "gap_at_Γ_eV": {"r²SCAN+rVV10": 3.98, "PBE0-D3(BJ)": 5.55}}, "top": {"distances_Å": {"M–X": 1.89, "M–Y": 2.01, "Y–H": 1.27, "X–H": 1.24}, "Bader_charges": {"M": 2.99, "X": -2.18, "Y": -1.32, "H": 0.55}, "gap_at_Γ_eV": {"r²SCAN+rVV10": 4.0, "PBE0-D3(BJ)": 5.56}}, "products": {"distances_Å": {"M–X": 3.2, "M–Y": 1.63, "Y–H": 3.04, "X–H": 1.03}, "Bader_charges": {"M": 3.04, "X": -1.95, "Y": -1.46, "H": 0.41}, "Y's_neighbours_Å": "H 0.97, Si 1.63", "gap_at_Γ_eV": {"r²SCAN+rVV10": 4.05, "PBE0-D3(BJ)": 5.63}}, "atoms_about_M_at_the_top_Å": "Si(M) 0.00 0.00 0.00; H -0.54 1.34 0.30; N 0.97 -0.17 1.50; N 1.30 -0.18 -1.22; N(X) -1.04 -1.56 0.24; O(Y) -1.33 -0.05 -1.51; H(H) -1.43 -1.14 -0.86; H 1.43 0.71 1.71; H -0.86 -0.10 -2.35; H 0.80 2.71 -0.67; Si 2.20 -1.64 -1.19; Si -0.09 -3.05 0.24; Si -2.58 -1.50 1.21; H 0.13 2.31 -2.24; C -2.79 0.25 1.79; N 1.13 -3.04 -0.97; N 0.81 -2.89 1.70; H -0.46 -1.90 -3.54; N -3.76 -1.82 0.02; H -4.08 -0.96 -0.43; H -2.89 -1.70 -2.79; N -1.19 -4.40 0.09", "rates": {"25 °C": {"log10_prefactor_per_s": 12.4, "log10_rate_once_there_per_s": -2.5, "log10_rate_at_1_bar_per_s": -3.0, "its_range_over_the_methods": [-6.0, -3.0], "free_energy_of_reaction_eV": 0.34}, "400 °C": {"log10_prefactor_per_s": 11.4, "log10_rate_once_there_per_s": 4.8, "log10_rate_at_1_bar_per_s": 1.5, "its_range_over_the_methods": [0.0, 1.5], "free_energy_of_reaction_eV": 0.95}, "900 °C": {"log10_prefactor_per_s": 11.1, "log10_rate_once_there_per_s": 7.3, "log10_rate_at_1_bar_per_s": 3.2, "its_range_over_the_methods": [2.3, 3.2], "free_energy_of_reaction_eV": 1.71}}}}, {"cell": 1, "atoms_M_and_X": [31, 37], "chosen_for": "being typical", "outcome": "The path has one saddle. The products' lowest form is 0.16 eV under the path's own end.", "over_the_free_gas_and_the_bare_film_eV": {"before the top": {"r²SCAN+rVV10": -0.47, "r²SCAN": -0.31, "rev-vdW-DF2": -0.43, "PBE0-D3(BJ)": -0.44}, "top": {"r²SCAN+rVV10": 1.65, "r²SCAN": 1.84, "rev-vdW-DF2": 1.57, "PBE0-D3(BJ)": 1.77}, "products": {"r²SCAN+rVV10": 0.33, "r²SCAN": 0.49, "rev-vdW-DF2": 0.41, "PBE0-D3(BJ)": 0.45}}, "barrier_eV": {"r²SCAN+rVV10": 2.11, "r²SCAN": 2.16, "rev-vdW-DF2": 2.0, "PBE0-D3(BJ)": 2.21}, "r²SCAN+rVV10": {"zero-point_energies_to_add_eV": {"before the top": 0.05, "top": -0.04, "products": 0.12}, "top's_imaginary_wavenumber_with_the_rest_of_the_film_held_per_cm": 656, "bare_film": {"M's_neighbours_Å": "N 1.77, C 1.85, C 1.86, C 1.88", "X's_neighbours_Å": "Si 1.72, Si 1.73, Si 1.77", "angles_at_X_from_M_degrees": [113, 119], "distances_Å": {"M–X": 1.77}, "Bader_charges": {"M": 2.87, "X": -2.33}, "gap_at_Γ_eV": {"r²SCAN+rVV10": 3.94, "PBE0-D3(BJ)": 5.49}}, "before the top": {"distances_Å": {"M–X": 1.77, "M–Y": 4.94, "Y–H": 0.97, "X–H": 3.92}, "Bader_charges": {"M": 2.87, "X": -2.33, "Y": -1.25, "H": 0.61}, "Y's_neighbours_Å": "H 0.97, H 0.97", "gap_at_Γ_eV": {"r²SCAN+rVV10": 3.92, "PBE0-D3(BJ)": 5.49}}, "top": {"distances_Å": {"M–X": 2.14, "M–Y": 1.98, "Y–H": 1.23, "X–H": 1.22}, "Bader_charges": {"M": 2.79, "X": -2.16, "Y": -1.36, "H": 0.57}, "gap_at_Γ_eV": {"r²SCAN+rVV10": 3.9, "PBE0-D3(BJ)": 5.47}}, "products": {"distances_Å": {"M–X": 3.54, "M–Y": 1.63, "Y–H": 3.05, "X–H": 1.02}, "Bader_charges": {"M": 2.88, "X": -1.95, "Y": -1.51, "H": 0.42}, "Y's_neighbours_Å": "H 0.99, Si 1.63", "gap_at_Γ_eV": {"r²SCAN+rVV10": 3.95, "PBE0-D3(BJ)": 5.53}}, "atoms_about_M_at_the_top_Å": "Si(M) 0.00 0.00 0.00; C -0.58 -1.55 0.89; C 1.86 0.42 0.01; C -0.53 1.25 1.39; O(Y) 0.45 -0.48 -1.87; N(X) -1.70 0.10 -1.30; H(H) -0.75 -0.22 -2.00; H 0.29 -1.79 1.54; H 1.97 1.33 -0.59; H 0.06 2.17 1.26; H 2.44 -0.36 -0.50; H 2.28 0.60 0.99; H 0.76 -1.39 -2.02; Si -2.28 1.71 -1.47; Si -2.68 -1.33 -1.42; C -0.87 2.89 -1.40; H -0.05 2.62 -2.08; N -1.65 -2.74 -1.54; H -3.46 -1.41 -0.15; C -3.31 2.09 0.06; H 1.30 -2.67 -3.13; N -3.03 2.08 -3.04; C -3.87 -1.27 -2.84", "rates": {"25 °C": {"log10_prefactor_per_s": 12.9, "log10_rate_once_there_per_s": -22.9, "log10_rate_at_1_bar_per_s": -22.9, "its_range_over_the_methods": [-25.3, -21.1], "free_energy_of_reaction_eV": 0.9}, "400 °C": {"log10_prefactor_per_s": 11.8, "log10_rate_once_there_per_s": -4.0, "log10_rate_at_1_bar_per_s": -6.9, "its_range_over_the_methods": [-8.4, -6.3], "free_energy_of_reaction_eV": 1.53}, "900 °C": {"log10_prefactor_per_s": 11.4, "log10_rate_once_there_per_s": 2.4, "log10_rate_at_1_bar_per_s": -1.6, "its_range_over_the_methods": [-2.4, -1.2], "free_energy_of_reaction_eV": 2.33}}}}, {"cell": 2, "atoms_M_and_X": [11, 45], "chosen_for": "low products", "outcome": "The path has one saddle. The barrier counts from another minimum of the molecule's, which lies 1.48 eV under the path's start. The products' lowest form is 0.07 eV under the path's own end.", "over_the_free_gas_and_the_bare_film_eV": {"before the top": {"r²SCAN+rVV10": -0.4, "r²SCAN": -0.23, "rev-vdW-DF2": -0.31, "PBE0-D3(BJ)": -0.35}, "top": {"r²SCAN+rVV10": 2.18, "r²SCAN": 2.4, "rev-vdW-DF2": 2.22, "PBE0-D3(BJ)": 2.24}, "products": {"r²SCAN+rVV10": -1.74, "r²SCAN": -1.59, "rev-vdW-DF2": -1.43, "PBE0-D3(BJ)": -1.64}}, "barrier_eV": {"r²SCAN+rVV10": 2.58, "r²SCAN": 2.63, "rev-vdW-DF2": 2.54, "PBE0-D3(BJ)": 2.59}, "r²SCAN+rVV10": {"zero-point_energies_to_add_eV": {"before the top": 0.06, "top": 0.01, "products": 0.11}, "top's_imaginary_wavenumber_with_the_rest_of_the_film_held_per_cm": 1185, "bare_film": {"M's_neighbours_Å": "N 1.71, N 1.73, N 1.73, N 1.79", "X's_neighbours_Å": "Si 1.73, Si 1.73, Si 1.79", "angles_at_X_from_M_degrees": [112, 127], "distances_Å": {"M–X": 1.79}, "Bader_charges": {"M": 3.08, "X": -2.32}, "gap_at_Γ_eV": {"r²SCAN+rVV10": 3.89, "PBE0-D3(BJ)": 5.46}}, "before the top": {"distances_Å": {"M–X": 1.78, "M–Y": 3.6, "Y–H": 0.97, "X–H": 5.06}, "Bader_charges": {"M": 3.09, "X": -2.31, "Y": -1.24, "H": 0.61}, "Y's_neighbours_Å": "H 0.97, H 0.97", "gap_at_Γ_eV": {"r²SCAN+rVV10": 3.87, "PBE0-D3(BJ)": 5.46}}, "top": {"distances_Å": {"M–X": 1.96, "M–Y": 1.84, "Y–H": 1.29, "X–H": 1.25}, "Bader_charges": {"M": 3.09, "X": -2.19, "Y": -1.36, "H": 0.55}, "gap_at_Γ_eV": {"r²SCAN+rVV10": 3.81, "PBE0-D3(BJ)": 5.47}}, "products": {"distances_Å": {"M–X": 3.27, "M–Y": 1.65, "Y–H": 3.95, "X–H": 1.01}, "Bader_charges": {"M": 3.15, "X": -2.05, "Y": -1.44, "H": 0.48}, "Y's_neighbours_Å": "H 0.96, Si 1.65", "gap_at_Γ_eV": {"r²SCAN+rVV10": 3.87, "PBE0-D3(BJ)": 5.45}}, "atoms_about_M_at_the_top_Å": "Si(M) 0.00 0.00 0.00; N 1.06 -0.81 1.12; N -1.16 0.09 -1.35; N 1.33 0.63 -1.02; O(Y) -1.41 -0.85 0.84; H(H) -1.62 0.42 0.92; N(X) -0.88 1.42 1.01; H -2.07 -1.07 0.17; H 0.61 -1.60 1.59; H -0.76 -0.23 -2.23; Si -1.59 1.71 -1.70; Si 1.82 0.16 2.32; Si -0.45 3.04 0.44; N -0.34 2.83 -1.24; Si -0.98 1.50 2.77; N 0.62 1.02 3.28; H -1.42 -2.81 1.81; N 1.02 3.37 1.29; N -3.90 0.21 0.52; H -3.36 -2.43 -0.48; C -2.54 0.55 3.39; C -2.20 -2.64 2.55; H -4.23 -0.75 0.57; H -1.45 4.10 0.69; H -3.15 -2.51 2.03; H -3.26 2.95 1.04; Si -3.99 0.97 2.14; C -1.23 3.35 3.20", "rates": {"25 °C": {"log10_prefactor_per_s": 11.8, "log10_rate_once_there_per_s": -31.8, "log10_rate_at_1_bar_per_s": -32.3, "its_range_over_the_methods": [-35.7, -32.3], "free_energy_of_reaction_eV": -1.19}, "400 °C": {"log10_prefactor_per_s": 10.9, "log10_rate_once_there_per_s": -8.4, "log10_rate_at_1_bar_per_s": -11.7, "its_range_over_the_methods": [-13.3, -11.7], "free_energy_of_reaction_eV": -0.59}, "900 °C": {"log10_prefactor_per_s": 10.6, "log10_rate_once_there_per_s": -0.5, "log10_rate_at_1_bar_per_s": -4.6, "its_range_over_the_methods": [-5.5, -4.6], "free_energy_of_reaction_eV": 0.16}}}}, {"cell": 3, "atoms_M_and_X": [19, 57], "chosen_for": "being typical", "outcome": "The path has one saddle. The barrier counts from another minimum of the molecule's, which lies 0.58 eV under the path's start. That minimum was found close by in another search, which may not be among these runs. With the rest of the film held, the reacting atoms have no unstable vibration at the top, so their softest stands in for it, and any rate is rougher. The products' lowest form is 0.88 eV under the path's own end. M and X are still bonded at the path's end, so any barrier to their parting isn't included.", "over_the_free_gas_and_the_bare_film_eV": {"before the top": {"r²SCAN+rVV10": -0.46, "r²SCAN": -0.28, "rev-vdW-DF2": -0.37, "PBE0-D3(BJ)": -0.4}, "top": {"r²SCAN+rVV10": 1.64, "r²SCAN": 1.86, "rev-vdW-DF2": 1.67, "PBE0-D3(BJ)": 1.7}, "products": {"r²SCAN+rVV10": 0.42, "r²SCAN": 0.62, "rev-vdW-DF2": 0.51, "PBE0-D3(BJ)": 0.55}}, "barrier_eV": {"r²SCAN+rVV10": 2.1, "r²SCAN": 2.14, "rev-vdW-DF2": 2.05, "PBE0-D3(BJ)": 2.1}, "r²SCAN+rVV10": {"zero-point_energies_to_add_eV": {"before the top": 0.07, "top": 0.12, "products": 0.11}, "bare_film": {"M's_neighbours_Å": "N 1.69, N 1.72, N 1.75, C 1.83", "X's_neighbours_Å": "H 1.02, Si 1.72, Si 1.72", "angles_at_X_from_M_degrees": [118, 128], "distances_Å": {"M–X": 1.72}, "Bader_charges": {"M": 3.05, "X": -1.97}, "gap_at_Γ_eV": {"r²SCAN+rVV10": 4.08, "PBE0-D3(BJ)": 5.67}}, "before the top": {"distances_Å": {"M–X": 1.73, "M–Y": 5.88, "Y–H": 0.97, "X–H": 3.87}, "Bader_charges": {"M": 3.05, "X": -1.96, "Y": -1.26, "H": 0.61}, "Y's_neighbours_Å": "H 0.97, H 0.97", "gap_at_Γ_eV": {"r²SCAN+rVV10": 4.12, "PBE0-D3(BJ)": 5.7}}, "top": {"distances_Å": {"M–X": 1.86, "M–Y": 2.62, "Y–H": 1.87, "X–H": 1.04}, "Bader_charges": {"M": 3.02, "X": -1.84, "Y": -1.42, "H": 0.53}, "other_bonds_changed": {"made": {"Si–O(Y)": 1}}, "gap_at_Γ_eV": {"r²SCAN+rVV10": 3.61, "PBE0-D3(BJ)": 5.26}}, "products": {"distances_Å": {"M–X": 3.52, "M–Y": 1.61, "Y–H": 2.62, "X–H": 1.03}, "Bader_charges": {"M": 3.09, "X": -1.63, "Y": -1.53, "H": 0.48}, "Y's_neighbours_Å": "H 1.02, Si 1.61", "gap_at_Γ_eV": {"r²SCAN+rVV10": 4.03, "PBE0-D3(BJ)": 5.67}}, "atoms_about_M_at_the_top_Å": "Si(M) 0.00 0.00 0.00; N 0.77 1.34 -0.69; N -1.49 0.54 0.70; C -0.27 -1.29 -1.23; N(X) 1.41 -0.47 1.11; H 0.96 -0.42 2.04; H(H) 1.53 -1.48 0.92; H 0.27 2.20 -0.81; O(Y) -0.10 -2.39 1.07; Si -1.33 1.03 2.36; Si -1.00 -0.43 -2.70; Si 2.23 1.18 -1.57; Si -1.12 -2.77 -0.31; Si 1.36 -1.91 -1.96; N 0.07 0.35 3.29; Si 3.01 0.34 1.36; H -0.37 -2.93 1.82; N 3.35 0.93 -0.24; H -2.42 -1.96 1.76; C -2.65 -2.40 0.78; N 2.23 -2.83 -0.74; H 0.05 -2.37 3.18; N 2.72 1.21 2.94; H 3.23 -2.68 -0.63; H 3.86 -0.84 1.67; N -0.12 -4.33 -0.43; H -1.93 -3.48 3.09", "rates": {"25 °C": {"log10_prefactor_per_s": 10.8, "log10_rate_once_there_per_s": -24.7, "log10_rate_at_1_bar_per_s": -25.0, "its_range_over_the_methods": [-28.5, -25.0], "free_energy_of_reaction_eV": 0.99}, "400 °C": {"log10_prefactor_per_s": 10.9, "log10_rate_once_there_per_s": -4.9, "log10_rate_at_1_bar_per_s": -8.7, "its_range_over_the_methods": [-10.3, -8.7], "free_energy_of_reaction_eV": 1.63}, "900 °C": {"log10_prefactor_per_s": 10.8, "log10_rate_once_there_per_s": 1.8, "log10_rate_at_1_bar_per_s": -3.1, "its_range_over_the_methods": [-4.0, -3.1], "free_energy_of_reaction_eV": 2.45}}}}], "run_times": ["r²SCAN+rVV10 relaxation of the film alone, in VASP, 3 runs (140 atoms): 214 to 271 s each on 16 vCPUs (AMD EPYC, Intel Xeon).", "a search for the reaction's paths with the learned potential PET-MAD and D3(BJ), 3 runs (143 atoms): 3,286 to 4,213 s each on 8 vCPUs (Intel Xeon).", "r²SCAN+rVV10 search for the saddle and its two sides, in VASP, with the learned potential PET-MAD choosing the steps, 6 runs (143 atoms): 1,825 to 4,517 s each on 16 vCPUs (AMD EPYC, Intel Xeon).", "r²SCAN+rVV10 relaxation of the products, in VASP, with the learned potential PET-MAD choosing the steps, 6 runs (143 atoms): 177 to 370 s each on 16 vCPUs (AMD EPYC, Intel Xeon).", "r²SCAN+rVV10 relaxation of the film once the gas is taken out, in VASP, with the learned potential PET-MAD choosing the steps, 6 runs (140 atoms): 203 to 411 s each on 16 vCPUs (AMD EPYC).", "a search for the molecule's other poses with the learned potential PET-MAD and D3(BJ), 6 runs (143 atoms): 114 to 179 s each on 4 vCPUs (AMD EPYC).", "single points in r²SCAN+rVV10, then rev-vdW-DF2, then r²SCAN, then PBE0-D3(BJ), in VASP, 22 runs (3 to 143 atoms): 158 to 1,433 s each on 16 vCPUs (AMD EPYC, Intel Xeon).", "r²SCAN+rVV10 vibrations of the reacting atoms, by finite differences, in VASP, 24 runs (140 to 143 atoms): 596 to 6,941 s each on 16 vCPUs (AMD EPYC, Intel Xeon).", "r²SCAN+rVV10 single points with no spin, opposed spins and as a triplet, in VASP, 12 runs (143 atoms): 403 to 799 s each on 16 vCPUs (AMD EPYC).", "r²SCAN+rVV10 relaxation of the intact molecule, in VASP, with the learned potential PET-MAD choosing the steps (143 atoms): 207 s on 16 vCPUs (AMD EPYC).", "r²SCAN+rVV10 relaxation and vibrations of the free gas, in VASP (3 atoms): 507 s on 16 vCPUs (Intel Xeon)."]}